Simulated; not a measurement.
{"formula": "Ti3O3N2", "space_group": "Cmcm", "property": "band gap under pressure", "method": {"name": "r²SCAN, from cells of slightly less and more volume with the shape and atoms relaxed, at 0 K", "program": "dft", "known_error": "In our tests of r²SCAN on nine mostly stiff crystals without moments, the gap's dE/d ln V was on average 1.0 eV from the measured one and its dE/dP 7 meV per GPa, though a soft crystal's error per GPa can be many times that."}, "notes": ["The remaining notes are on the crystal's structure and ground state.", "The gap in r²SCAN is typically 20 to 30% too narrow, by our tests."], "caution": "Some of these results are doubtful; see the notes after them.", "values": {"gap_slope_with_pressure_meV_per_GPa": 2.8, "gap_slope_with_log_volume_eV": -0.55, "least_direct_gap_slope_with_log_volume_eV": -0.86, "hydrostatic_bulk_modulus_GPa": 195}, "structure": {"cell": {"a": 3.813, "b": 9.749, "c": 9.833}, "sites": [["Ti", "4c", 0, 0.1992, 0.25], ["Ti", "8f", 0, 0.1433, 0.5528], ["O", "4c", 0, 0.7511, 0.25], ["O", "8f", 0, 0.0449, 0.118], ["N", "8f", 0, 0.3071, 0.0772]], "relaxed_in": "r²SCAN", "starting_structure": "a calculated one from the Materials Project"}, "ground_state": {"method": "r²SCAN", "program": "dft", "energy_above_hull_meV_per_atom": 14, "band_gap_eV": 1.86, "magnetic_order": "none"}, "notes_on_the_results": {"notes": ["With 2% less and more volume (steps of 0.02 in ln V), and the shape and atoms relaxed, the pressure changes by +4.07 and −3.72 GPa, which is a bulk modulus of 195 GPa. Each 1% of volume changes a by 0.19%, b by 0.43% and c by 0.39%.", "The r²SCAN gap changes by +11 meV when squeezed and by −10 meV when stretched, so dE/d ln V is −0.55 eV and dE/dP is 2.8 meV per GPa.", "The least direct gap changes by +18 meV when squeezed and by −16 meV when stretched, so its dE/d ln V is −0.86 eV and its dE/dP is 4.4 meV per GPa.", "A slope of under 1 eV in the volume is within the method's error, so even its sign is unsure."]}, "run_times": {"this_property": ["r²SCAN relaxation in a fixed cell, 6 runs (16 atoms, 240 k-points): from 26 s (6 steps) to 44 s (7 steps) on 16 vCPUs, summing to 3.4 min.", "r²SCAN single point with band energies, 3 runs (16 atoms, 48 k-points, bands at 44 k-points): 10 to 12 s each on 4 vCPUs (AMD EPYC), summing to 32 s.", "Together these used 57 vCPU-minutes."]}}